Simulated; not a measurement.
{"formula": "Li2PaBr6", "space_group": "P-31c", "property": "band gap", "method": {"name": "HSE06, without phonons or spin–orbit coupling", "program": "dft", "known_error": "We have no test on such magnets, and in our tests on four magnetic dioxides of actinides HSE06 missed the measured gap by 0.3 eV on average."}, "notes": ["Spin–orbit coupling, which is left out, splits a partly filled f shell, and may change this gap markedly.", "The remaining notes are on the crystal's structure and ground state.", "Few compounds of Pa have been made, so a missing competing phase is likelier than usual.", "A partly filled 5f shell has several states in r²SCAN, and a calculation can end in one that is up to 0.1 eV per atom above the lowest, with another gap and another ranking of the magnetic orders.", "r²SCAN puts the filled 5f levels of protactinium too high and the empty ones too low, so the real gap may be much wider than r²SCAN's, as it was by 1.5 to 2 eV in our tests of three dioxides.", "r²SCAN+rVV10 can choose the wrong magnetic order, or give one to a crystal that really has none."], "caution": "The crystal's structure or ground state is in some doubt; see the notes after the results.", "values": {"band_gap_eV": 3.32, "gap_type": "direct", "valence_top_at": "M", "conduction_bottom_at": "M", "least_direct_gap_eV": 3.32, "band_gap_with_spin_orbit_eV": null}, "structure": {"cell": {"a": 6.871, "c": 12.63}, "sites": [["Li", "2a", 0, 0, 0.25], ["Li", "2c", "1/3", "2/3", 0.25], ["Pa", "2d", "2/3", "1/3", 0.25], ["Br", "12i", 0.0063, 0.3333, 0.1268]], "relaxed_in": "r²SCAN+rVV10", "starting_structure": "a guess, made by putting other elements into another crystal's structure, and relaxing or resizing it with learned potentials"}, "ground_state": {"method": "r²SCAN+rVV10", "program": "dft", "energy_above_hull_meV_per_atom": 0, "band_gap_eV": 1.25, "band_gap_with_spin_orbit_eV": 1.03, "magnetic_order": "ferromagnetic", "kind_of_order_is_decided_in_this_method": false}, "notes_on_the_results": {"notes": ["Both edges belong to the majority spin.", "HSE06 with spin–orbit coupling isn't set up here for magnets. The change that the coupling makes in r²SCAN+rVV10 would leave a gap of 3.11 eV, but what it does to this partly filled shell there needn't hold in HSE06.", "The remaining notes are on the crystal's structure and ground state.", "The ground state's moments on protactinium are the spins alone, without the orbital moments that spin–orbit coupling brings. The real moments on protactinium, and their order, may be quite different, or they may vanish.", "The magnetic order is undecided, since the lowest states are too close to rank with confidence."]}, "run_times": {"this_property": ["HSE06 single point with band energies (18 atoms, 18 k-points, bands at 2 k-points, spin-polarised): 3.6 min on 16 vCPUs (Intel Xeon).", "HSE06 single point with band energies (18 atoms, 18 k-points, bands at 2 k-points, spin-polarised): 3.2 min on 32 vCPUs (Intel Xeon).", "PBEsol+U single point, 2 runs (18 atoms, 12 k-points, spin-polarised): 15 to 21 s each on 4 vCPUs (Intel Xeon).", "PBEsol+U search for the lowest filling of the orbitals (18 atoms, 12 k-points, spin-polarised, light settings): 84 s on 4 vCPUs (Intel Xeon).", "Together these used 2.8 vCPU-hours."]}}